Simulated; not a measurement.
{"fragment": "Ru(tmm)(CO)3", "formula": "RuC7H6O3", "covered_by": "NH*, 15 in the cell, or 8.9 a nm²", "abbreviations": {"tmm": "trimethylenemethane, C4H6"}, "face": "Ru(10-15)", "about": "Part of a network of reactions for the thermal atomic layer deposition of Ru on itself. The slab was cut from the crystal at rev-vdW-DF2's lattice (a = 2.711, c = 4.276 Å), and is 7.2 Å thick, with its lowest 50% of atoms held. It has narrow (0001) terraces, between steps of both close-packed sorts. In rev-vdW-DF2's tests of this slab with Cl, CO and an adatom, a finer k-mesh than the energies' moved an energy of adsorption by up to 0.01 eV (0.6%), a wider cell (where the site was the same) by 0.01 eV (0.6%), and more held layers by 0.13 eV (7.0%), where the percentages are of those energies' mean size.", "method": "Plane-wave PAW DFT in our DFT code. rev-vdW-DF2 made the structures and vibrations, from starts that learned potentials proposed, and r²SCAN+rVV10, optB88-vdW and RPBE are single points on those structures. optB88-vdW is close kin to rev-vdW-DF2, so their agreement shows little. RPBE has no dispersion, so it binds large fragments too weakly, to the slab and to each other. A star marks what is adsorbed. Energies are electronic, with no zero-point energy unless they say so. PET-MAD ran with D3 dispersion. The slab is Ru100, with its lowest 50 atoms held, in a cell of 1.69 nm² by 27.5 Å, with a dipole correction. Its k-mesh is 2×2 shifted for structures and 2×2 shifted for energies, which are extrapolated from a Gaussian smearing of 0.2 eV. Each energy had a search for lower electronic states. rev-vdW-DF2's also tested for a magnet, and the other methods have spin only where it found one. In a bond or a structure the slab's atoms are marked (s) and the layer's (l), and z is from the slab's highest atom under the layer alone. Atoms count as bonded within 1.22 times the sum of their covalent radii plus 0.1 Å, and hollows of different stacking aren't told apart. Wavenumbers are with the slab held still, so by the reduced mass the stretch of a bond to one of its atoms is too low, by up to about half where that atom is much the lighter. The layer is held still too, so the stretch of a heavy atom's bond to one of its light atoms can be several times too low. The layer's copies are spectators, and whatever the equation names is added to them. Every structure has that same count, which stay whole on the slab but are arranged anew, and its energy is taken against the layer alone, as its own search arranged it, which needn't be the lowest way. What is added can squeeze the spectators into the rest of a small cell, which can cost more than on a wide face at this coverage. Only a metal atom that is added, bare or in a complex, may bond to spectators, and not if one of its ligands is their like. Any other bond to one counts as another species, and so as another step. Whether such a layer would form, or last at a process's temperature, isn't tested here.", "the_layer_alone_in_rev-vdW-DF2": {"copies_by_their_bonds": {"N to 3 Ru": 11, "N to 2 Ru": 2, "N to 4 Ru": 2}}, "known_errors": ["Against 9 binding energies of H, O and small molecules on Ru, Rh and Ir, derived from measurements, the mean absolute error was 0.33 eV (29% of the mean size) in rev-vdW-DF2, 0.49 (43%) in r²SCAN+rVV10, 0.33 (29%) in optB88-vdW and 0.29 (25%) in RPBE. In rev-vdW-DF2, all of them were too strong. RPBE's error is mostly that of NH₃ and two alkanes, which it binds too weakly or not at all. In rev-vdW-DF2, 7 differences between them of over 0.2 eV (0.61 on average) were 25% off, and 100% had the right sign. So rev-vdW-DF2 missed our pass mark (0.2 eV and 25%, with differences under 50% off and 85% right in sign). Trends between faces are barely tested. No measured case had a halogen, a precursor or a large ligand, or was on Mo or a compound.", "In all 26 whole reactions that were checked against tabulated enthalpies (of metal halides, carbonyls and RuO₄), all four methods put the way from the gaseous precursor to the film too far uphill, by a mean 1.6 to 1.9 eV a molecule (47% to 57% of the mean size). Their spread doesn't show this error, and how it's shared among the steps is unknown.", "That check is of clean faces. Among spectators only two values were checked, water's binding among O on Ru and CO's barrier to burning among O on Rh (with 0.44 of a layer, against the measured 0.5), and the mean absolute error was 0.18 eV (20% of the mean size) in rev-vdW-DF2, 0.33 (37%) in r²SCAN+rVV10, 0.18 (21%) in optB88-vdW and 0.27 (30%) in RPBE. These are too few for a pass.", "A lower arrangement may exist. A fragment that is no step's reactant has seldom had such a start.", "Of 161 random states and tops on covered faces, a search twice as long from another seed found one lower by over 0.1 eV for 29 (18%), by 1.12 eV at most, and only a higher one for 25. It found one for 1 of the 2 that had none.", "In 14 random cases with no spin in the narrower cells, VASP's r²SCAN+rVV10 gave the saddles' heights over their two ends within 0.008 eV of this program's on average (1.0% of their mean size), and 0.04 eV at worst."], "search": "The learned potential PET-MAD relaxed 56 starts, and then 32 changes to the lowest. The starts brought the free molecule down onto the layer or into a hole in it, or took its poses from the clean face, so a lower form may lie behind a barrier. Some were set aside, as two spectators came within bonding distance (8 starts); it broke up (4 starts). Another learned potential relaxed the lowest again. DFT relaxed 7 of the proposed structures. The given state is from one that was taken from the path of a step.", "reaction": "Ru(tmm)(CO)3(g) → Ru(tmm)(CO)3*", "its_energy_eV": {"covered": {"rev-vdW-DF2": -1.97, "r²SCAN+rVV10": -2.31, "optB88-vdW": -1.84, "RPBE": 1.32, "range": "3.63 eV, 195% of their mean size (0.47 eV without RPBE)", "signs": "differ, but only by RPBE's"}, "clean": {"rev-vdW-DF2": -4.77, "r²SCAN+rVV10": -5.42, "optB88-vdW": -4.58, "RPBE": -2.24}}, "rise_from_the_clean_face_eV": {"rev-vdW-DF2": 2.8, "r²SCAN+rVV10": 3.11, "optB88-vdW": 2.74, "RPBE": 3.56, "range": "0.82 eV, 27% of their mean size (0.37 eV without RPBE)", "signs": "agree"}, "entrance": "PET-MAD pressed the molecule through the layer onto the slab and lifted it off in several ways, and DFT relaxed only the highest point of the lowest one or two, with the height of its centre held and springs that keep its bonds from stretching far, which can raise it. A point whose layer then moved by over 0.8 Å is passed over, so the easiest way in may be lower. It lay 4.0 Å from the slab, and at 0.09 eV against the free molecule in rev-vdW-DF2. So no clear barrier over the gas was seen, but the potential may hide one further in.", "in_rev-vdW-DF2": {"bonded": "Ru to 5 Ru; C to 1 Ru (×5)", "bonded_on_the_clean_face": "Ru to 5 Ru; C to 1 Ru (×4); C to 2 Ru; O to 1 Ru", "bonds_to_the_slab_Å": {"Ru1–Ru(s)": [2.68, 2.79, 2.81, 2.81, 2.87], "C2–Ru(s)": [2.18], "C5–Ru(s)": [2.31], "C9–Ru(s)": [2.2], "C12–Ru(s)": [2.06], "C14–Ru(s)": [1.94]}, "own_bonds_Å": {"C2–C5": 1.48, "Ru1–C6": 2.23, "C5–C6": 1.46, "C5–C9": 1.43, "Ru1–C12": 2.02, "C12–O13": 1.2, "Ru1–C14": 2.22, "C14–O15": 1.19, "Ru1–C16": 1.86, "C16–O17": 1.17}, "bader_charge_e": -1.03, "bader_charges_e": {"Ru1": 0.48, "C2": -0.15, "C5": -0.07, "C6": -0.11, "C9": -0.15, "C12": 0.7, "O13": -1.14, "C14": 0.73, "O15": -1.13, "C16": 0.86, "O17": -1.15}, "work_function_eV": {"the_layer_alone": 3.31, "with_it": 4.17}, "wavenumbers_cm-1": "75 78 101 116 122 132 137 154 166 175 237 291 317 332 356 390 414 427 436 458 462 484 490 502 528 545 586 635 720 813 846 873 955 989 1009 1029 1064 1280 1313 1384 1431 1447 1696 1767 1888 2930 2973 3031 3037 3078 3108", "to_the_nearest_spectators_Å": ["O13–H(l) 2.03", "O13–H(l) 2.22", "O17–H(l) 2.29"], "structure_Å": "Ru1 0.00 0.00 1.06; C2 2.88 -2.36 1.96; H3 3.66 -2.69 2.66; H4 2.02 -3.04 2.01; C5 2.52 -0.94 2.19; C6 1.27 -0.53 2.82; H7 0.76 -1.33 3.36; H8 1.37 0.37 3.44; C9 3.54 0.03 1.92; H10 4.58 -0.32 1.90; H11 3.41 1.04 2.31; C12 -0.37 -1.98 1.24; O13 -0.43 -2.68 2.21; C14 0.66 1.97 1.83; O15 0.68 2.47 2.91; C16 -1.41 0.30 2.24; O17 -2.22 0.53 3.06; Ru(s) 0.59 0.21 -1.69; Ru(s) -1.98 0.27 -1.00; Ru(s) -0.67 -1.98 -0.80; Ru(s) 1.28 2.10 -0.01; Ru(s) 2.57 -0.29 -0.03; Ru(s) 3.78 -2.66 0.00; H(l) 0.08 -4.59 1.72; H(l) -2.58 -3.20 2.20; H(l) -3.99 -0.66 2.24"}, "doubts": ["Some of these results are doubtful; see the notes after them."], "notes_on_the_results": {"doubts": ["On PET-MAD 10 of 64 starts of Ru(tmm)(CO)3* on the clean face broke up, so it may split as it lands. Its state is only the lowest that stayed whole."]}, "run_times": ["a search for a fragment's layers with the learned potential PET-MAD (170 atoms): 4,888 s on 16 vCPUs (AMD EPYC).", "anneals by molecular dynamics, and relaxations with a learned potential, and not DFT (130 atoms): 36 s on one shared H100.", "relaxations with a learned potential, and not DFT, 2 runs (130 to 147 atoms): 1 to 2 s each on one shared H100.", "rev-vdW-DF2 relaxation of a slab in our DFT code, 11 runs (130 to 147 atoms): 143 to 1,339 s each on 16 vCPUs (AMD EPYC, Intel Xeon).", "rev-vdW-DF2 single point on a slab in our DFT code, with a search for lower electronic states, 8 runs (130 to 147 atoms): 85 to 3,322 s each on 16 vCPUs (AMD EPYC, Intel Xeon).", "a search for a fragment's poses with the learned potential PET-MAD (117 atoms): 899 s on 16 vCPUs (AMD EPYC).", "a search for a fragment's poses among spectators with the learned potential PET-MAD (147 atoms): 2,587 s on 16 vCPUs (Intel Xeon).", "r²SCAN+rVV10 single point on a slab in our DFT code, with a search for lower electronic states, 4 runs (130 to 147 atoms): 421 to 1,070 s each on 16 vCPUs (AMD EPYC, Intel Xeon).", "optB88-vdW single point on a slab in our DFT code, with a search for lower electronic states, 4 runs (130 to 147 atoms): 94 to 134 s each on 16 vCPUs (AMD EPYC, Intel Xeon).", "RPBE single point on a slab in our DFT code, with a search for lower electronic states, 4 runs (130 to 147 atoms): 77 to 165 s each on 16 vCPUs (AMD EPYC, Intel Xeon).", "rev-vdW-DF2 force constants of an adsorbate by finite differences in our DFT code, 3 runs (147 atoms): 1,494 to 2,408 s each on 16 vCPUs (Intel Xeon).", "rev-vdW-DF2 relaxation with a molecule's height held in our DFT code, with the learned potential PET-MAD choosing the steps, 2 runs (147 atoms): 1,256 to 2,423 s each on 16 vCPUs (Intel Xeon)."]}